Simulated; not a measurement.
{"formula": "GdEr4Al15", "space_group": "R-3m", "property": "orbital make-up of the electronic states", "method": {"name": "r²SCAN, with Löwdin's projections of the states", "program": "our DFT code", "known_error": "In our tests on 61 crystals, our DFT code and VASP agreed within 0.05 eV on a centre and 1 point on a share nine times in ten, but another choice of orbitals often changes a share by 10 to 60% of itself, and typically moves a centre by 0.1 eV, or by 0.3 for an early metal's d and 0.7 for a metal's p."}, "notes": ["Our DFT code projects the states on free atoms' orbitals, made orthogonal by Löwdin's method, and our own script averages over energy, so counts and shares are approximate.", "A shell's centre is the mean energy of the middle 80% of its filled states, over all its element's atoms, and its marks are the means around their 10% and 90% points. Its count includes its share of the bonds, so a formally empty shell has one too.", "r²SCAN puts Gd's filled 4f states about 3 eV too high, and its empty ones too low.", "Energies are from the Fermi level, and states are counted down to −12 eV, or −17 for Gd 5d, Er 5d and Al 3p. A shell may have gaps between its marks, so its centre is a mean and needn't be a level. Weight in a distant band can pull a mark far out, and the centre too.", "Densities of states are of both spins, and are converged to about 5%, except beside narrow peaks and in dips. Those at the Fermi level are averaged over about 0.1 eV, so beside a steep edge they take in its tail.", "The rest of the states lies in shells that aren't named, such as most elements' outer s, or in no orbital, as between the atoms. Most metals' empty p shells aren't projected on, so their neighbours' counts and shares take in part of that weight.", "The d shells of Gd and Er are wide enough to take in part of the neighbours' states, so their weight in the filled states and at the Fermi level can be too high.", "These states are calculated without spin–orbit coupling, which would split Gd 4f.", "The remaining notes are on the crystal's structure and ground state.", "Er is calculated as trivalent, with its 4f electrons held in the core, so their moment and levels are left out. Its PAW file is pslibrary's, regenerated with an added f projector that was set by agreement with VASP.", "r²SCAN can choose the wrong magnetic order in a metal."], "caution": "The crystal's structure or ground state is in some doubt; see the notes after the results.", "values": {"filled_shells": {"Gd 5d": {"electrons_per_atom": 2.8, "centre_eV": -2.44, "lower_mark_eV": -5.6, "upper_mark_eV": -0.6}, "Gd 4f": {"electrons_per_atom": 7.0, "centre_eV": -4.94, "lower_mark_eV": -5.0, "upper_mark_eV": -4.9}, "Er 5d": {"electrons_per_atom": 2.7, "centre_eV": -2.46, "lower_mark_eV": -5.7, "upper_mark_eV": -0.6}, "Al 3p": {"electrons_per_atom": 2.0, "centre_eV": -3.3, "lower_mark_eV": -7.3, "upper_mark_eV": -0.9}}, "states_at_the_fermi_level_per_eV_per_atom": 0.27, "mean_states_per_eV_per_atom_in_ranges_from_the_fermi_level": {"−1.5 to 0 eV": 0.37, "−0.3 to 0 eV": 0.3, "0 to 0.3 eV": 0.24, "0 to 1.5 eV": 0.39}, "shares_at_the_fermi_level_percent": {"Al 3p": 48, "Er 5d": 30, "Gd 5d": 7, "Gd 4f": 1, "the rest": 15}, "states_at_the_fermi_level_per_eV_per_atom_of_its_element": {"Gd 5d": 0.36, "Gd 4f": 0.038, "Er 5d": 0.41, "Al 3p": 0.17}}, "structure": {"cell": {"a": 6.054, "c": 35.626}, "sites": [["Gd", "3a", 0, 0, 0], ["Er", "6c", 0, 0, 0.1311], ["Er", "6c", 0, 0, 0.4001], ["Al", "9e", 0.5, 0, 0], ["Al", "18h", 0.1492, 0.8508, 0.7332], ["Al", "18h", 0.1639, 0.8361, 0.1998]], "relaxed_in": "r²SCAN", "starting_structure": "a calculated one from the Materials Project"}, "ground_state": {"method": "r²SCAN", "program": "our DFT code", "energy_above_hull_meV_per_atom": 2, "magnetic_order_without_the_4f_moments_of_Er": "antiferromagnetic"}, "notes_on_the_results": {"notes": ["Within 1.5 eV of the Fermi level the density of states, per eV and atom and averaged over about 0.1 eV, is highest (0.57) at +1.40 eV. Within 1.5 eV of the Fermi level it is lowest (0.24) at +0.15 eV.", "The remaining notes are on the crystal's structure and ground state.", "A non-collinear magnetic order, of which none was calculated, is likely to be lower."]}, "run_times": {"this_property": ["Our DFT code, r²SCAN single point with density of states (40 atoms, 72 k-points, 462-point k-mesh for the density of states, spin-polarised): 15 min on 16 vCPUs (Intel Xeon)."]}}